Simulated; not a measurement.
{"formula": "Y2PtSe", "space_group": "Cmcm", "property": "electric field gradients and quadrupole couplings", "method": {"name": "r²SCAN", "program": "dft", "known_error": "In our tests on 74 crystals, 83 quadrupole couplings of various elements lay typically 10% from the measured ones, and within 25% four times in five, though small ones can be far off."}, "notes": ["The gradients are for atoms at rest. Vzz is the tensor's principal value of largest size. A site's number counts its element's sites in the structure's order.", "Spin–orbit coupling is left out, which can move the gradients at and beside Pt. In our tests it moved some heavy elements' by next to nothing, and Bi's in Bi₂Se₃ by over half."], "caution": "Some of these results are doubtful; see the notes after them.", "values": {"sites": {"Y1": {"Vzz_1e21_V_per_m2": 5.15, "asymmetry": 0.05}, "Y2": {"Vzz_1e21_V_per_m2": -4.8, "asymmetry": 0.29}, "Pt": {"Vzz_1e21_V_per_m2": null}, "Se": {"Vzz_1e21_V_per_m2": 3.11, "asymmetry": 0.0, "Vzz_axis": "along c"}}}, "structure": {"cell": {"a": 3.882, "b": 22.58, "c": 4.263}, "sites": [["Y", "4c", 0, 0.0615, 0.25], ["Y", "4c", 0, 0.3246, 0.25], ["Pt", "4c", 0, 0.4529, 0.25], ["Se", "4c", 0, 0.1931, 0.25]], "relaxed_in": "r²SCAN", "starting_structure": "a calculated one from the Alexandria database"}, "ground_state": {"method": "r²SCAN", "program": "dft", "energy_above_hull_meV_per_atom": 22, "magnetic_order": "none"}, "notes_on_the_results": {"notes": ["In 10²¹ V/m², Vzz comes out as −20.3 (asymmetry 0.65) at Pt. That isn't given as a value, since it's what is left of large parts that cancel, on which our codes have disagreed.", "By Löwdin's projections, Se's p orbital along the axis of Vzz holds 1.56 electrons, and the two across it 1.59 each on average. These counts move charge from anions to cations, so they compare only between sites with like neighbours, and to about 0.03 electron. In our tests an imbalance of under 0.2 electron followed the gradient poorly.", "At Y1 and Y2, a coarser mesh of k-points may change the gradient by up to a quarter, or by 0.04 × 10²¹ V/m² where it is small."]}, "run_times": {"this_property": ["r²SCAN single point with electric field gradients, 2 runs (8 atoms): 13 s (1,404 k-points) and 22 s (2,340 k-points) on 16 vCPUs (AMD EPYC).", "r²SCAN single point (8 atoms, 560 k-points): 29 s on 4 vCPUs (AMD EPYC).", "Together these used 11 vCPU-minutes."]}}